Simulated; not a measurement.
{"formula": "La5Ga2Te2", "space_group": "Cmce", "property": "plasma frequency and Fermi velocity", "method": {"name": "r²SCAN+rVV10", "program": "The DFT code and BoltzTraP2 26.3.1", "known_error": "In our tests on 28 metals, its plasma frequencies missed the measured ones by 13% in the median and were mostly too high, most of all in the magnets Fe and FeSn, at 1.7 and 2.6 times the measured."}, "notes": ["BoltzTraP2 interpolated the bands from 1205 irreducible k-points. The sums over the Fermi surface are at 300 K, without spin–orbit coupling. The plasma frequency is Drude's, unscreened. All electrons are taken to have one mean free path λ, which isn't calculated. Correlations that make electrons heavier are left out.", "These are the figures of the magnetic order that is given, and can change much with that order.", "The remaining notes are on the crystal's structure and ground state.", "r²SCAN+rVV10 can give a metal moments that are too large, or that the real one lacks, and can choose the wrong order."], "structure": {"cell": {"a": 16.098, "b": 8.388, "c": 8.325}, "sites": [["La", "4a", 0, 0, 0], ["La", "16g", 0.1289, 0.1726, 0.3293], ["Ga", "8f", 0, 0.116, 0.6165], ["Te", "8d", 0.2054, 0, 0]], "relaxed_in": "r²SCAN+rVV10", "starting_structure": "a calculated one from the Alexandria database"}, "values": {"plasma_frequency_eV": 1.41, "rms_fermi_velocity_1e5_m_per_s": 2.09, "resistivity_times_mean_free_path_1e-16_ohm_m2": 56.6, "lowest_plasma_frequency_eV": 1.28, "highest_plasma_frequency_eV": 1.52, "resistivity_times_mean_free_path_along_best_axis_1e-16_ohm_m2": 51.8, "resistivity_times_mean_free_path_along_worst_axis_1e-16_ohm_m2": 65.7, "spin_polarisation_of_current_percent": 52}, "ground_state": {"method": "r²SCAN+rVV10", "program": "dft", "energy_above_hull_meV_per_atom": 19, "magnetic_order": "ferromagnetic"}, "notes_on_the_results": {"notes": ["The plasma frequency is 1.52 eV along c, 1.43 along b and 1.28 along a, with a root mean square of 1.41.", "The resistivity times λ is 51.8 × 10⁻¹⁶ Ω m² along c, 54.2 along b and 65.7 along a, with a harmonic mean of 56.6.", "The mean plasma frequency is 1.23 eV for the majority spin and 0.69 eV for the minority spin, which add in squares. In these sums the two spins have 0.40 and 0.15 states per eV and atom, with root-mean-square velocities of 2.12 and 1.98 × 10⁵ m/s. With one relaxation time, the current's spin polarisation is 52%, in favour of the majority spin."]}, "run_times": {"this_property": ["r²SCAN+rVV10 single point with band energies, 10 runs (18 atoms, 180 k-points, spin-polarised): from 73 s (bands at 32 k-points) to 3.9 min (bands at 603 k-points) on 16 vCPUs (AMD EPYC), summing to 28 min.", "BoltzTraP2, band interpolation and Boltzmann transport, 5 runs (18 atoms): from 4 s (20 bands, 32 irreducible k-points) to 11 s (21 bands, 1,205 irreducible k-points) on 4 vCPUs (Intel Xeon), summing to 31 s.", "Together these used 7.5 vCPU-hours."]}}